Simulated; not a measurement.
{"fragment": "CH3C(C)CHC(CH2)CH2", "formula": "C7H8", "face": "Ru(10-15)", "about": "Part of a network of reactions for the thermal atomic layer deposition of Ru on itself. The slab was cut from the crystal at rev-vdW-DF2's lattice (a = 2.711, c = 4.276 Å), and is 7.2 Å thick, with its lowest 50% of atoms held. It has narrow (0001) terraces, between steps of both close-packed sorts. In rev-vdW-DF2's tests of this slab with Cl, CO and an adatom, a finer k-mesh than the energies' moved an energy of adsorption by up to 0.01 eV (0.6%), a wider cell (where the site was the same) by 0.01 eV (0.6%), and more held layers by 0.13 eV (7.0%), where the percentages are of those energies' mean size.", "method": "Plane-wave PAW DFT. rev-vdW-DF2 made the structures and vibrations, from starts that learned potentials proposed, and r²SCAN+rVV10, optB88-vdW and RPBE are single points on those structures. optB88-vdW is close kin to rev-vdW-DF2, so their agreement shows little, and RPBE has no dispersion, so it binds large fragments too weakly. A star marks what is adsorbed. Each fragment is alone in its cell on a clean face, where a film that grows is crowded and rough. Energies are electronic, with no zero-point energy unless they say so. The slab is Ru80, with its lowest 40 atoms held, in a cell of 1.35 nm² by 22.5 Å, with a dipole correction. Its k-mesh is 2×2 shifted for structures and 3×3 for energies, which are extrapolated from a Gaussian smearing of 0.2 eV. Each energy had a search for lower electronic states. rev-vdW-DF2's also tested for a magnet, and the other methods have spin only where it found one. Free molecules and solids were relaxed in rev-vdW-DF2 too, in cells and meshes of their own, and each method has one cutoff for them and the slab. Atoms count as bonded within 1.22 times the sum of their covalent radii plus 0.1 Å, and hollows of different stacking aren't told apart. Wavenumbers are with the slab held still, so by the reduced mass the stretch of a bond to one of its atoms is too low, by up to about half where that atom is much the lighter.", "search": "The learned potential PET-MAD relaxed 112 starts, which were made by docking it at random sites. It then tried 96 changes to the lowest. Another learned potential relaxed 144 more starts. DFT relaxed 5 of the proposed structures.", "known_errors": ["Against 9 binding energies of H, O and small molecules on Ru, Rh and Ir, derived from measurements, the mean absolute error was 0.33 eV (29% of the mean size) in rev-vdW-DF2, 0.49 (43%) in r²SCAN+rVV10, 0.33 (29%) in optB88-vdW and 0.29 (25%) in RPBE. In rev-vdW-DF2, all of them were too strong. RPBE's error is mostly that of NH₃ and two alkanes, which it binds too weakly or not at all. In rev-vdW-DF2, 7 differences between them of over 0.2 eV (0.61 on average) were 25% off, and 100% had the right sign. So rev-vdW-DF2 missed our pass mark (0.2 eV and 25%, with differences under 50% off and 85% right in sign). Trends between faces are barely tested. No measured case had a halogen, a precursor or a large ligand, or was on Mo or a compound.", "A random 75 early fragments were searched again, about three times as hard and from another seed. In rev-vdW-DF2 that found a state over 0.1 eV lower (3% of a mean formation energy) in 6 of them, by at most 0.8 eV. The larger ones among them had had about 50 to 65 starts on PET-MAD, where later ones have 112."], "first_starts_that_became_something_else_on_PET-MAD": {"cyclo[C(CHC(C)(CH3))CH2CH2]*": 2, "cyclo[C(CH3)CCH(C(CH2)2)]*": 2, "cyclo[C(CH2)CHC(CH3)CHCH]*": 1, "CH3C(C)CC(CH2)CH2* + H*": 1, "others": 1}, "formation_energy_eV": {"reaction": "7 CH4(g) → CH3C(C)CHC(CH2)CH2* + 10 H2(g)", "rev-vdW-DF2": 4.48, "r²SCAN+rVV10": 4.99, "optB88-vdW": 4.65, "RPBE": 7.2, "range": "2.72 eV, 51% of their mean size (0.51 eV without RPBE)", "signs": "agree"}, "in_rev-vdW-DF2": {"bonded": "C to 3 Ru; C to 1 Ru (×5); H to 1 Ru", "bonds_to_the_slab_Å": {"C1–Ru(s)": [2.02, 2.04, 2.08], "C2–Ru(s)": [2.38], "H4–Ru(s)": [2.0], "C7–Ru(s)": [2.19], "C9–Ru(s)": [2.24], "C10–Ru(s)": [2.15], "C13–Ru(s)": [2.21]}, "own_bonds_Å": {"C1–C2": 1.47, "C2–C3": 1.51, "C3–H4": 1.15, "C2–C7": 1.46, "C7–C9": 1.44, "C9–C10": 1.47, "C9–C13": 1.44}, "bader_charge_e": -0.89, "bader_charges_e": {"C1": -0.5, "C2": -0.09, "C3": -0.02, "C7": -0.12, "C9": -0.06, "C10": -0.18, "C13": -0.15}, "work_function_eV": {"clean": 4.87, "with_it": 4.34}, "d_band_centre_of_the_bonded_atoms_when_clean_eV": -1.43, "largest_move_of_a_slab_atom_Å": 0.13, "wavenumbers_cm-1": "98 128 140 155 236 247 321 343 357 386 399 444 500 544 597 616 625 705 797 844 863 890 915 939 989 1007 1017 1158 1196 1235 1316 1332 1375 1385 1401 1445 1472 2382 2960 2971 2996 3026 3039 3042 3118", "poses_and_their_eV_above_it_on_the_structures_mesh": [["C to 4 Ru; C to 1 Ru (×4)", -0.01], ["C to 3 Ru; C to 1 Ru (×5); H to 1 Ru", 0.0], ["C to 3 Ru; C to 2 Ru; C to 1 Ru (×4); H to 1 Ru", 0.13], ["C to 4 Ru; C to 1 Ru (×4); C to 2 Ru", 0.15], ["C to 3 Ru; C to 1 Ru (×3); C to 2 Ru (×2)", 0.41]], "structure_Å": "C1 0.00 0.00 -0.04; C2 0.87 0.29 1.10; C3 1.29 -0.80 2.06; H4 2.20 -1.45 1.79; H5 1.54 -0.40 3.05; H6 0.48 -1.54 2.14; C7 0.85 1.71 1.46; H8 -0.09 2.24 1.23; C9 1.93 2.51 1.97; C10 1.76 3.97 1.98; H11 0.73 4.30 2.17; H12 2.49 4.51 2.60; C13 3.22 1.87 2.01; H14 4.09 2.50 2.18; H15 3.31 0.86 2.42; Ru(s) 0.15 1.46 -1.51; Ru(s) 0.47 -1.33 -1.49; Ru(s) -1.94 -0.18 -0.64; Ru(s) 2.43 1.68 -0.05; Ru(s) 2.72 -1.06 -0.10; Ru(s) 2.20 4.36 -0.08"}, "run_times": ["a search for a fragment's poses with the learned potential PET-MAD (95 atoms): 1,107 s on 16 vCPUs (Intel Xeon).", "relaxations with a learned potential, and not DFT (95 atoms): 34 s on one shared H100.", "rev-vdW-DF2 relaxation of a slab, 6 runs (80 to 95 atoms): 45 to 1,083 s each on 16 vCPUs (AMD EPYC, Intel Xeon).", "rev-vdW-DF2 single point on a slab, with a search for lower electronic states, 4 runs (80 to 95 atoms): 29 to 1,358 s each on 16 vCPUs (AMD EPYC, Intel Xeon).", "r²SCAN+rVV10 single point on a slab, with a search for lower electronic states, 2 runs (80 to 95 atoms): 156 to 442 s each on 16 vCPUs (AMD EPYC).", "optB88-vdW single point on a slab, with a search for lower electronic states, 2 runs (80 to 95 atoms): 54 to 79 s each on 16 vCPUs (AMD EPYC).", "RPBE single point on a slab, with a search for lower electronic states, 2 runs (80 to 95 atoms): 37 to 60 s each on 16 vCPUs (AMD EPYC).", "rev-vdW-DF2 force constants of an adsorbate by finite differences in the DFT code, 3 runs (95 atoms): 1,315 to 2,265 s each on 16 vCPUs (Intel Xeon)."]}